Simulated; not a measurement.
{"formula": "SrBiSe2F", "space_group": "P4/nmm", "property": "one free layer's structure and bands, and the energy to peel it off the crystal", "method": {"name": "r²SCAN+rVV10, with HSE06 for the gap that is marked so", "program": "dft", "known_error": "In our tests its exfoliation energies lay within the wide scatter of measurements for three crystals and 35% under the one measurement for a fourth, the gaps of 11 monolayers were on average a fifth narrower than tunnelling spectra give on a substrate (which itself narrows them), and the ionisation energies of three dichalcogenides were within 0.15 eV of the usual values on a substrate, so that with the narrow gaps their affinities came out 0.4 to 0.6 eV too large, while wide-gap BN's ionisation energy was 1.5 eV too small. Those tests were all without HSE06."}, "notes": ["The layer's other figures leave out spin–orbit coupling.", "The layer was relaxed with about 14 Å of vacuum between its images, keeping its symmetry, and wasn't tested for distortions or unstable vibrations. Its cell is converged to about 0.3% by its stress, with any steps made between relaxations in fixed cells.", "The space group and the ground state are the bulk crystal's, as are the sizes of the errors in the later notes, though their warnings about the method hold for the layer too.", "The remaining notes are on the crystal's structure and ground state.", "The ground state's two gaps alone don't show whether spin–orbit coupling has inverted the bands.", "Without spin–orbit coupling, the gap in r²SCAN+rVV10 of a compound of Pb, Bi or Po can be far wider than the real one, as it is in PbTe and Bi₂Te₃.", "With spin–orbit coupling a gap in r²SCAN+rVV10 is usually too narrow, unless the bands are inverted, so it needn't be nearer the real one than the gap without."], "caution": "Some of these results are doubtful; see the notes after them.", "values": {"exfoliation_energy_meV_per_Å2": 34.3, "exfoliation_energy_meV_per_atom": 59, "layer_band_gap_eV": 0.92, "layer_gap_is_direct": true, "layer_valence_top_at": "X", "layer_conduction_bottom_at": "X", "layer_band_gap_hse06_eV": 1.06, "layer_band_gap_with_spin_orbit_eV": 0.32, "layer_ionisation_energy_eV": 5.34, "layer_electron_affinity_eV": 4.42, "layer_magnetic_order": "none", "layer_thickness_between_outermost_nuclei_Å": 11.52, "layer_strain_when_freed_percent": -0.4, "layer_spacing_in_the_crystal_Å": 14.5, "shortest_contact_between_layers_Å": 3.44}, "structure": {"free_layer": {"layer_group_in_its_standard_setting": "p4/nmm", "cell": {"a": 4.127, "b": 4.127, "gamma": 90.0}, "columns": ["element", "x", "y", "height_Å"], "atoms": [["Sr", 0.5, 0.5, -1.4], ["Sr", 0.0, 0.0, 1.4], ["Bi", 0.0, 0.0, -5.297], ["Bi", 0.5, 0.5, 5.297], ["Se", 0.5, 0.5, -5.758], ["Se", 0.0, 0.0, -2.696], ["Se", 0.5, 0.5, 2.696], ["Se", 0.0, 0.0, 5.758], ["F", 0.0, 0.5, 0.0], ["F", 0.5, 0.0, 0.0]], "relaxed_in": "r²SCAN+rVV10"}, "bulk_crystal": {"origin_choice": 2, "cell": {"a": 4.143, "c": 14.498}, "sites": [["Sr", "2c", 0.25, 0.25, 0.0959], ["Bi", "2c", 0.25, 0.25, 0.6334], ["Se", "2c", 0.25, 0.25, 0.396], ["Se", "2c", 0.25, 0.25, 0.8141], ["F", "2a", 0.75, 0.25, 0]], "relaxed_in": "r²SCAN+rVV10", "starting_structure": "a calculated one, made by putting other elements into a structure from the Materials Project or the Crystallography Open Database and relaxing it with the learned potential PET-OMat"}}, "ground_state": {"method": "r²SCAN+rVV10", "program": "dft", "energy_above_hull_meV_per_atom": 7, "magnetic_order": "none"}, "notes_on_the_results": {"notes": ["Where the edges lie is less sure than the gap, since other valleys may come close.", "In HSE06, by the DFT code, at the same positions and without spin–orbit coupling, the layer's gap is 1.06 eV, direct or nearly so. The crystal's gap in HSE06 is 1.00 eV.", "In the DFT code's r²SCAN+rVV10, the layer's gap is 0.32 eV with spin–orbit coupling and 0.92 eV without. The gaps alone don't show whether it has inverted the bands.", "The shortest contact between the crystal's layers is Bi–Se, which may be partly a chemical bond, unlike those in the van der Waals crystals of our tests."]}, "run_times": {"this_property": ["r²SCAN+rVV10 single point, 8 runs (10 atoms): from 10 s (36 k-points, cell with vacuum) to 29 s (192 k-points) on 4 vCPUs (AMD EPYC), summing to 2.4 min.", "r²SCAN+rVV10 single point (10 atoms, 192 k-points): 10 s on 16 vCPUs (AMD EPYC).", "r²SCAN+rVV10 relaxation in a fixed cell, 3 runs (10 atoms, 64 k-points, cell with vacuum): from 9 s (5 steps) to 12 s (6 steps) on 16 vCPUs (AMD EPYC), summing to 32 s.", "r²SCAN+rVV10 single point with band energies, 4 runs (10 atoms, 64 k-points, cell with vacuum): from 9 s (bands at 28 k-points) to 13 s (bands at 57 k-points) on 16 vCPUs (AMD EPYC), summing to 44 s.", "r²SCAN+rVV10 single point with band energies, 8 runs (10 atoms, 64 k-points, cell with vacuum): from 13 s (bands at 7 k-points) to 25 s (bands at 20 k-points) on 4 vCPUs (AMD EPYC), summing to 2.3 min.", "HSE06 single point with band energies, 2 runs (10 atoms, bands at 2 k-points): 31 s (50 k-points) and 44 s (98 k-points) on 16 vCPUs (AMD EPYC).", "r²SCAN+rVV10+SOC single point with band energies, 2 runs (10 atoms, 36 k-points, cell with vacuum): 14 s (with a search for the band edges over many further k-points) and 16 s (bands at 9 k-points) on 16 vCPUs (AMD EPYC).", "Together these used 70 vCPU-minutes."]}}